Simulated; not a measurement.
{"formula": "LaOS", "space_group": "Cmce", "property": "point defect", "of": {"defect": "S vacancy"}, "method": {"name": "DD-RSH-CAM supercell at one k-point, with the atoms held where r²SCAN left them after a search in PBEsol, and corrected for its size", "program": "VASP 6.6.1, with our DFT code for the band gap and the permittivities, and pydefect 0.10.1 for the correction", "known_error": "Seven anion vacancies' levels were 0.2 eV from measured ones on average."}, "notes": ["Charges from +2 to −2 were calculated, in a supercell of 72 atoms whose images lie 11.9 Å apart. There, at one mean-value k-point, away from Γ, VASP relaxed eight defect structures with PBEsol, and then, with r²SCAN, the best at each charge that the defect held. A relaxation stops, often at its first step in the second functional, once it is predicted to gain under 4 meV more in the first or 8 meV in the second, and that gain is counted. One that runs out of steps may have up to 50 meV left. The size correction (after Kumagai and Oba) uses a static permittivity of 12.6 to 16.8 by axis.", "In our tests on nine oxides of Zn, Cd or main-group metals, DD-RSH-CAM's gap was always wider than the measured one, by 0.7 eV on average. So this gap may be too wide, and levels may lie nearer one edge or both than is given.", "The remaining notes are on the crystal's structure and ground state.", "The gap in r²SCAN is typically 20 to 30% too narrow, by our tests."], "caution": "Some of these results are doubtful; see the notes after them.", "structure": {"cell": {"a": 13.271, "b": 5.95, "c": 5.945}, "sites": [["La", "8d", 0.1612, 0, 0], ["O", "8e", 0.25, 0.2442, 0.25], ["S", "8f", 0, 0.1247, 0.625]], "relaxed_in": "r²SCAN", "starting_structure": "a measured one from the Crystallography Open Database"}, "values": {"host_band_gap_eV": 3.02, "stable_charges": null, "transition_levels": [{"charges": "0/-2", "above_valence_band_eV": null, "below_conduction_band_eV": null}]}, "ground_state": {"method": "r²SCAN", "program": "our DFT code", "energy_above_hull_meV_per_atom": 0, "magnetic_order": "none"}, "notes_on_the_results": {"notes": ["VASP then ran DD-RSH-CAM on three of the defect's structures and on the perfect cell, with the atoms held. Those are the states that were stable in r²SCAN or might become so, and the hybrid hasn't tested any other charge. The valence-band top is the perfect cell's highest level, moved by r²SCAN's step from its k-point to the true top, and the gap of 3.0 eV is DD-RSH-CAM's by our DFT code. DD-RSH-CAM's share of exact exchange falls from 100% at short range to 19% at long range, which is the inverse of the crystal's electronic permittivity, and is half way between at 0.4 Å.", "The study in r²SCAN has these doubts. A separate search, for the crystal's doping limits, found this defect lower, with a formation energy at the valence-band top of 6.03 eV at a charge of −3 and 7.83 eV at −4. So which charges are stable isn't settled, nor is any level or energy that this undercuts. The hybrid ran only on its structures, so a level beside a charge of −1, −2, −3 and −4 isn't settled here either.", "As the Fermi level rises through the gap, the defect's charge seems to go from 0 to −2. (0/−2) isn't settled, and came out 2.21 eV above the valence-band top and 0.81 eV below the conduction-band bottom. It takes more than one electron at once, but there the charge −1 lies 0.00 eV higher, so near that a negative U isn't shown. No positive state was found to be stable in the gap.", "Counting from the valence-band top, the study from r²SCAN's energies, in HSE06's gap of 2.5 eV, has (0/−1) at 1.65 eV; (−1/−2) at 1.87 eV. That puts (0/−1) 0.85 eV and (−1/−2) 0.63 eV below HSE06's conduction-band bottom. Not all of that study's levels are settled.", "At a charge of 0, its nearest S (at first 2.10 Å away) moves about 0.6 Å inwards. At a charge of −2, its nearest S (at first 2.10 Å away) moves about 0.65 Å inwards.", "Much of the conduction-band bottom lies on La, whose 4f levels r²SCAN misplaces, so the defect's levels are less sure than usual."]}, "run_times": {"this_property": ["Our DFT code, r²SCAN DFPT permittivity and Born charges with their ground state (12 atoms, 64 k-points, further k-points of its own for the field's response): 27 s on 16 vCPUs (AMD EPYC).", "Our DFT code, RPA@r²SCAN dielectric matrix at one q-point with its ground state (12 atoms, 4 k-points, 979 empty bands, 150 eV screening cutoff): 42 s on 16 vCPUs (Intel Xeon).", "Our DFT code, DD-RSH-CAM single point (12 atoms, 36 k-points): 45 s on 16 vCPUs (AMD EPYC).", "Our DFT code, DD-RSH-CAM's screened stand-in single point with band energies (12 atoms, 36 k-points, bands at 2 k-points): 63 s on 16 vCPUs (AMD EPYC).", "Our DFT code, r²SCAN single point (12 atoms, 36 k-points): 7 s on 4 vCPUs (AMD EPYC).", "Our DFT code, HSE06 single point with band energies (12 atoms, 36 k-points, bands at 2 k-points): 71 s on 16 vCPUs (AMD EPYC).", "Our DFT code, r²SCAN single point with band energies (12 atoms, 90 k-points, bands at 4 k-points): 12 s on 4 vCPUs (AMD EPYC).", "Our DFT code, r²SCAN DFPT Γ-point phonons, permittivity and Born charges with their ground state (12 atoms, 64 k-points, further k-points of its own for the field's response): 41 s on 16 vCPUs (AMD EPYC).", "pydefect, finite-size charge corrections, 11 runs: 2 to 3 s each on 4 vCPUs (AMD EPYC), summing to 27 s.", "Its runs, timed or not, include those on the perfect crystal, and the semilocal search for the defect's structures."]}}